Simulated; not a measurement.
{"material": "Ti3Pd5", "space_group": "P4/mmm (123)", "method": "Plane-wave PAW DFT in our DFT code, on a perfect, fully ordered crystal, which may really be disordered, or stable only at another pressure or temperature. The main method, r²SCAN, relaxed it at 0 K within its space group, and searched its primitive cell for a lower electronic or magnetic state. Its Fermi surface is in r²SCAN, PBEsol, LAK (the meta-GGA of Lebeda, Aschebrock and Kümmel), HSE06 and r²SCAN with spin–orbit coupling, all from that structure and any moments, with no further search. Spin–orbit coupling is left out unless it's named. The interpolated bands were cut into sheets at a row of energies, for a thermal mean at 295 K, and Chambers's formula was summed over the electrons' semiclassical orbits on them, without magnetic breakdown. Except in any section on phonons, the scattering isn't calculated. Every state is assumed to have either the same mean free path λ or the same relaxation time, whose size then cancels from the weak-field Hall coefficient. In r²SCAN with spin–orbit coupling the sheets are the program's coarser ones, since the run with the usual ones failed. The Hall tensors for assumed scattering in r²SCAN with spin–orbit coupling, at 295 K, and any bands' parts of them, come instead from further runs, in which our own code summed the weak-field limit of Chambers's formula over the sheets' triangles, with no orbits. Those sheets were cut at the usual accuracy, though in r²SCAN with spin–orbit coupling without the program's optional refinement.", "definitions": "The Hall tensor R is that of E = (R B) × J, and is negative for electrons. Its mean is a third of its trace. The Hall density is 1/|eR|, from that mean, and counts the carriers only for a single round pocket. ρλ is the resistivity times an equal path, and its mean is that of the mean conductivity. The Hall mobility is the size of the mean R over the mean resistivity, so in an anisotropic metal it mixes directions. It's left out where the anisotropy is extreme, or puts it above the mobility for every choice of axes. The ballistic conductance is per area of the named plane. x lies along a, y in the plane of a and b, and z at right angles to both.", "tests": "Our tests, as shares of a Hall tensor's largest component (or of 0.5e-10 m³/C, if that is more), for assumed scattering: in the main method, finer meshes and sheets moved about 4,000 metals' tensors at 0 K by a median 0.3%, about one in 100 by over 10%, and the worst by 56%. Our own sum over the triangles stands in for the orbits where the usual sheets failed, where ρλ differs over tenfold between directions, or where the tensors at 0 and 295 K lie very far apart. In PBEsol, VASP with BoltzTraP2 repeated 131 cells of up to 8 atoms within a median 2.5% for equal paths and 5% for equal times, though a tenth were over about 20% off, and the worst 73%. The finer settings moved the mean transverse magnetoresistance at 100 T nm by a median 0.3% of itself and up to 20%, where it's over 0.001%. HSE06's k-mesh is twice as coarse as the others', and neither it nor the phonons' meshes were tested.", "lab_check": "Our Hall coefficients missed their lab check, which was fixed beforehand for equal paths. In 15 nonmagnetic compounds at room temperature, two of them silicides and none an aluminide, the main method's differed from the measured ones by a median 59%, with one sign wrong, and 5 of 14 elements' signs were wrong too. For equal times the compounds' differed by 57%, with no sign wrong. With the phonons' own scattering they differed by 39%, with no sign wrong, in the 14 that gave a value. Most of the measurements are of films or were read off figures, and three doubtful ones were left out. Other studies of three of our worst misses, which we looked for only afterwards, differ from those used by up to tenfold and lie nearer to ours, so these figures may overstate our errors up to twofold.", "series": ["The Pd–Ti system: Hall coefficients"], "doubts": ["Some of these results are doubtful; see the notes after them."], "with_the_phonons'_scattering": {"method": "The linearised Boltzmann equation was solved at 295 K, at each functional's own 0 K lattice and without spin–orbit coupling, with harmonic phonons and their couplings from density-functional perturbation theory. It leaves out thermal expansion, anharmonicity, defects and all other scattering. The mean free path is ρλ over the resistivity, averaged over three axes.", "no_result": {"r²SCAN": "Its harmonic phonons have imaginary modes, of up to 5.5i meV, beside which the scattering has no converged value."}}, "Hall_coefficient_at_295_K_for_assumed_scattering_1e-10_m3_C": {"r²SCAN": {"equal_mean_free_paths": {"field along a": 0.219, "field along c": 1.1, "mean": 0.512}, "equal_relaxation_times": {"field along a": -3.63, "field along c": 0.785, "mean": -2.16}}, "PBEsol": {"equal_mean_free_paths": {"field along a": 0.369, "field along c": 1.11, "mean": 0.615}, "equal_relaxation_times": {"field along a": -3.04, "field along c": 0.837, "mean": -1.75}}, "LAK": {"equal_mean_free_paths": {"field along a": -0.277, "field along c": 1.06, "mean": 0.169}, "equal_relaxation_times": {"field along a": -4.14, "field along c": 0.765, "mean": -2.5}}, "HSE06": {"equal_mean_free_paths": {"field along a": -0.595, "field along c": 0.975, "mean": -0.072}, "equal_relaxation_times": {"field along a": -3.81, "field along c": 0.532, "mean": -2.36}}, "r²SCAN with spin–orbit coupling": {"equal_mean_free_paths": {"field along a": 0.206, "field along c": 0.977, "mean": 0.463}, "equal_relaxation_times": {"field along a": -3.48, "field along c": 0.645, "mean": -2.11}}}, "its_mean_for_equal_paths": {"sign": "The methods disagree on its sign.", "range_across_methods_1e-10_m3_C": 0.687, "as_percent_of_their_mean_size": 190.0, "equal_times_give_the_opposite_sign_in": ["r²SCAN", "PBEsol", "LAK", "r²SCAN with spin–orbit coupling"]}, "by_band_in_r²SCAN_for_equal_paths": {"about": "The bands near the Fermi level, upwards in energy, but for those with next to no part. Two that a screw axis sticks together on a face of the zone count as one.", "bands": [{"percent_of_the_conductivity": 10.5, "part_of_the_mean_Hall_coefficient_1e-10_m3_C": 2.24}, {"percent_of_the_conductivity": 26.9, "part_of_the_mean_Hall_coefficient_1e-10_m3_C": 0.343}, {"percent_of_the_conductivity": 29.8, "part_of_the_mean_Hall_coefficient_1e-10_m3_C": -1.26}, {"percent_of_the_conductivity": 26.5, "part_of_the_mean_Hall_coefficient_1e-10_m3_C": 0.138}, {"percent_of_the_conductivity": 6.3, "part_of_the_mean_Hall_coefficient_1e-10_m3_C": -0.947}]}, "magnetoresistance": {"about": "The rise of the resistivity in a field, in % and to no finer than 0.001, for equal paths. It depends only on the field times the path. A mean is over fields and currents along x, y and z. These values have no lab check.", "transverse_mean": {"r²SCAN": {"100 T nm": 2.2, "1000 T nm": 54.0}, "PBEsol": {"100 T nm": 2.2, "1000 T nm": 54.0}, "LAK": {"100 T nm": 2.1, "1000 T nm": 53.0}, "HSE06": {"100 T nm": 2.4, "1000 T nm": 55.0}, "r²SCAN with spin–orbit coupling": {"100 T nm": 2.1, "1000 T nm": 53.0}}, "longitudinal_mean": {"r²SCAN": {"100 T nm": 0.78, "1000 T nm": 11.0}, "PBEsol": {"100 T nm": 0.9, "1000 T nm": 12.0}, "LAK": {"100 T nm": 0.68, "1000 T nm": 11.0}, "HSE06": {"100 T nm": 0.86, "1000 T nm": 12.0}, "r²SCAN with spin–orbit coupling": {"100 T nm": 0.72, "1000 T nm": 11.0}}, "in_r²SCAN_at_100_T_nm": {"field along x": {"current along x": 0.38, "current along y": 1.2, "current along z": 4.2}, "field along y": {"current along x": 1.2, "current along y": 0.38, "current along z": 4.2}, "field along z": {"current along x": 1.3, "current along y": 1.3, "current along z": 1.6}}}, "Fermi_surface": {"r²SCAN": {"rho_lambda_1e-16_ohm_m2": {"along a": 11.2, "along c": 29.6, "mean": 14.1}, "mean_speed_1e5_m_s": 4.08, "ballistic_conductance_1e15_S_m2": {"(001)": 0.32, "(100)": 0.612, "(110)": 0.616, "(101)": 0.594, "(111)": 0.608}}, "PBEsol": {"rho_lambda_1e-16_ohm_m2": {"along a": 11.0, "along c": 28.3, "mean": 13.9}, "mean_speed_1e5_m_s": 3.85, "ballistic_conductance_1e15_S_m2": {"(001)": 0.33, "(100)": 0.62, "(110)": 0.622, "(101)": 0.603, "(111)": 0.615}}, "LAK": {"rho_lambda_1e-16_ohm_m2": {"along a": 11.4, "along c": 32.3, "mean": 14.5}, "mean_speed_1e5_m_s": 4.09, "ballistic_conductance_1e15_S_m2": {"(001)": 0.299, "(100)": 0.595, "(110)": 0.602, "(101)": 0.577, "(111)": 0.595}}, "HSE06": {"rho_lambda_1e-16_ohm_m2": {"along a": 11.3, "along c": 35.8, "mean": 14.6}, "mean_speed_1e5_m_s": 5.15, "ballistic_conductance_1e15_S_m2": {"(001)": 0.274, "(100)": 0.597, "(110)": 0.606, "(101)": 0.578, "(111)": 0.597}}, "r²SCAN with spin–orbit coupling": {"rho_lambda_1e-16_ohm_m2": {"along a": 11.2, "along c": 30.8, "mean": 14.2}, "mean_speed_1e5_m_s": 4.03, "ballistic_conductance_1e15_S_m2": {"(001)": 0.309, "(100)": 0.608, "(110)": 0.61, "(101)": 0.591, "(111)": 0.603}}}, "at_0_K": {"Hall_coefficient_1e-10_m3_C": {"r²SCAN": {"equal_mean_free_paths": {"field along a": 0.184, "field along c": 1.1, "mean": 0.49}, "equal_relaxation_times": {"field along a": -3.65, "field along c": 0.763, "mean": -2.18}}}, "largest_change_of_a_component_with_finer_meshes_and_sheets_in_r²SCAN": {"equal_mean_free_paths": {"1e-10_m3_C": 0.008, "percent_of_the_largest_component": 0.8}, "equal_relaxation_times": {"1e-10_m3_C": 0.007, "percent_of_the_largest_component": 0.2}}}, "copper_calculated_likewise": {"Hall_coefficient_at_295_K_1e-10_m3_C": {"with_the_phonons'_scattering": {"r²SCAN": -0.399, "PBEsol": -0.389, "RPBE": -0.477}, "equal_mean_free_paths": {"r²SCAN": -0.357, "PBEsol": -0.358, "LAK": -0.35, "HSE06": -0.375}, "equal_relaxation_times": {"r²SCAN": -0.452, "PBEsol": -0.453, "LAK": -0.444, "HSE06": -0.472}}, "transverse_magnetoresistance_at_100_T_nm_percent": {"r²SCAN": 0.027, "PBEsol": 0.027, "LAK": 0.027, "HSE06": 0.028}}, "structure_in_r²SCAN": {"conventional_cell": {"lengths_A": [3.2749, 3.2749, 11.4539], "angles_deg": [90.0, 90.0, 90.0]}, "primitive_vectors_A": [[3.2749, 0.0, 0.0], [0.0, 3.2749, 0.0], [0.0, 0.0, 11.4539]], "fractional_sites": [["Ti", 0.0, 0.0, 0.0], ["Ti", 0.5, 0.5, 0.3629], ["Ti", 0.5, 0.5, 0.6371], ["Pd", 0.0, 0.0, 0.5], ["Pd", 0.0, 0.0, 0.2579], ["Pd", 0.0, 0.0, 0.7421], ["Pd", 0.5, 0.5, 0.1195], ["Pd", 0.5, 0.5, 0.8805]]}, "notes_on_the_results": {"doubts": ["In HSE06 the program warned of a possible lower state, with a gap or unpaired spins, though true metals can get that warning too. None was searched for.", "Its lattice has imaginary harmonic phonons at 295 K in r²SCAN, of up to 5.5i meV. Whether the real crystal keeps this structure wasn't calculated. In r²SCAN the program warned that its phonons hadn't converged with their meshes.", "The mean Hall coefficient's sign depends on the scattering: r²SCAN's for equal paths is the opposite of that for equal times, and so may be wrong.", "In r²SCAN its bands' parts of the mean Hall coefficient for equal paths nearly cancel, so unequal scattering could change even its sign.", "In r²SCAN its ρλ differs 2.7-fold between directions, so a polycrystal's Hall coefficient can lie far from this mean."]}, "run_times": ["r²SCAN relaxation of the crystal, with a search for lower electronic states, in our DFT code (8 atoms): 57 s on 32 vCPUs (AMD EPYC).", "r²SCAN Fermi sheets at 295 K, with their orbits in a magnetic field, in our DFT code (8 atoms): 214 s on 16 vCPUs (AMD EPYC).", "r²SCAN Fermi sheets at 0 K, with their orbits in a magnetic field, in our DFT code, 2 runs (8 atoms): 30 to 56 s each on 16 vCPUs (Intel Xeon).", "PBEsol Fermi sheets at 295 K, with their orbits in a magnetic field, in our DFT code (8 atoms): 228 s on 16 vCPUs (Intel Xeon).", "LAK Fermi sheets at 295 K, with their orbits in a magnetic field, in our DFT code (8 atoms): 161 s on 16 vCPUs (AMD EPYC).", "HSE06 Fermi sheets at 295 K, with their orbits in a magnetic field, in our DFT code (8 atoms): 272 s on 16 vCPUs (Intel Xeon).", "r²SCAN with spin–orbit coupling Fermi sheets at 295 K, with their orbits in a magnetic field, in our DFT code, in which at least one calculation stopped for want of memory: 142 s on 16 vCPUs (Intel Xeon).", "r²SCAN with spin–orbit coupling Fermi sheets at 295 K, with their orbits in a magnetic field, in our DFT code (8 atoms): 105 s on 16 vCPUs (Intel Xeon).", "r²SCAN phonons and their Hall coefficient, in our DFT code (8 atoms): 1,622 s on 32 vCPUs (Intel Xeon).", "r²SCAN with spin–orbit coupling Fermi sheets at 295 K, for the sum over their triangles, in our DFT code (8 atoms): 48 s on 16 vCPUs (AMD EPYC)."]}